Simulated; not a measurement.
{"formula": "BaSnSb2", "space_group": "I4/mcm", "property": "orbital make-up of the electronic states", "method": {"name": "r²SCAN+rVV10, with Löwdin's projections of the states", "program": "our DFT code", "known_error": "In our tests on 61 crystals, our DFT code and VASP agreed within 0.05 eV on a centre and 1 point on a share nine times in ten, but another choice of orbitals often changes a share by 10 to 60% of itself, and typically moves a centre by 0.1 eV, or by 0.3 for an early metal's d and 0.7 for a metal's p."}, "notes": ["Our DFT code projects the states on free atoms' orbitals, made orthogonal by Löwdin's method, and our own script averages over energy, so counts and shares are approximate.", "A shell's centre is the mean energy of the middle 80% of its filled states, over all its element's atoms, and its marks are the means around their 10% and 90% points. Its count includes its share of the bonds, so a formally empty shell has one too.", "Energies are from the Fermi level, and states are counted down to −17 eV. A shell may have gaps between its marks, so its centre is a mean and needn't be a level. Weight in a distant band can pull a mark far out, and the centre too.", "Densities of states are of both spins, and are converged to about 5%, except beside narrow peaks and in dips. Those at the Fermi level are averaged over about 0.1 eV, so beside a steep edge they take in its tail.", "The rest of the states lies in shells that aren't named, such as most elements' outer s, or in no orbital, as between the atoms. Most metals' empty p shells aren't projected on, so their neighbours' counts and shares take in part of that weight.", "The empty d shell of Ba is projected on for the shares, and not for the counts.", "The d shell of Ba is wide enough to take in part of the neighbours' states, so its weight at the Fermi level can be too high.", "These states are calculated without spin–orbit coupling, which would split Ba 5p, Sb 5p and Sn 5p."], "values": {"filled_shells": {"Ba 5p": {"electrons_per_atom": 6.0, "centre_eV": -13.79, "lower_mark_eV": -14.2, "upper_mark_eV": -13.3}, "Sn 5s": {"electrons_per_atom": 1.4, "centre_eV": -7.67, "lower_mark_eV": -10.7, "upper_mark_eV": -4.9}, "Sn 5p": {"electrons_per_atom": 2.4, "centre_eV": null, "lower_mark_eV": null, "upper_mark_eV": -1.4}, "Sb 5s": {"electrons_per_atom": 1.7, "centre_eV": -8.81, "lower_mark_eV": -10.6, "upper_mark_eV": -4.9}, "Sb 5p": {"electrons_per_atom": 3.9, "centre_eV": -2.05, "lower_mark_eV": -5.1, "upper_mark_eV": -0.8}}, "states_at_the_fermi_level_per_eV_per_atom": 0.15, "mean_states_per_eV_per_atom_in_ranges_from_the_fermi_level": {"−1.5 to 0 eV": 0.56, "−0.3 to 0 eV": 0.18, "0 to 0.3 eV": 0.14, "0 to 1.5 eV": 0.29}, "shares_at_the_fermi_level_percent": {"Sb 5p": 70, "Sn 5s": 9, "Ba 5d": 9, "Sn 5p": 6, "Sb 5s": 2, "the rest": 4}, "states_at_the_fermi_level_per_eV_per_atom_of_its_element": {"Ba 5d": 0.052, "Sn 5s": 0.054, "Sn 5p": 0.037, "Sb 5s": 0.006, "Sb 5p": 0.21}}, "structure": {"cell": {"a": 8.455, "c": 7.487}, "sites": [["Ba", "4a", 0, 0, 0.25], ["Sn", "4b", 0, 0.5, 0.25], ["Sb", "8h", 0.1828, 0.6828, 0]], "relaxed_in": "r²SCAN+rVV10", "starting_structure": "a calculated one from the Alexandria database"}, "ground_state": {"method": "r²SCAN+rVV10", "program": "our DFT code", "energy_above_hull_meV_per_atom": 7, "magnetic_order": "none"}, "notes_on_the_results": {"notes": ["Part of Sn 5p lies far down, among the s bands, which pull its lower mark down to −9.4 eV, and can pull its centre too, which comes out at −3.76 eV, so neither is given as a value.", "Within 1.5 eV of the Fermi level the density of states, per eV and atom and averaged over about 0.1 eV, is highest (1.13) at the lower end of that range. Within 1.5 eV of the Fermi level it is lowest (0.12) at +0.10 eV."]}, "run_times": {"this_property": ["Our DFT code, r²SCAN+rVV10 single point with density of states, 2 runs (8 atoms, 7×7×7 k-mesh, 12×12×12 k-mesh for the density of states): 26 to 27 s each on 16 vCPUs (AMD EPYC).", "Of these, the runs added for the analysis of the shells (methods run: r²SCAN+rVV10) used 7.2 vCPU-minutes.", "Of these, the runs added for the analysis of the Fermi level (methods run: r²SCAN+rVV10) used 6.9 vCPU-minutes.", "A calculation may also rest on runs that weren't added for it."]}}